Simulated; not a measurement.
{"formula": "Pd6Au5Zn", "space_group": "Cmmm", "property": "optical response and colour of a metal", "method": {"name": "r²SCAN", "program": "dft", "known_error": "In our tests on 21 metals, its reflectance near 633 nm missed the measured one by 4 percentage points in the median, but by 19 to 28 in copper, TiN and AuAl₂, and in an earlier test by 38 in VN."}, "notes": ["The spectrum is that of independent particles, without local fields or spin–orbit coupling. The free electrons' damping isn't calculated, but taken as 0.1 eV. The transitions between bands are smeared by 0.1 eV, and their lifetimes, which would smooth peaks and dips, are left out.", "A reflectance is a flat surface's at normal incidence, and the colour is that of its mirror reflection in daylight. They and ε are means over polarisations. The film is free-standing and has that mean ε, and the sunlight is AM1.5G. The sphere is far smaller than the wavelength, and a value for a range is a mean over photon energy.", "r²SCAN puts the filled d bands of Au too high, so any transitions from them begin too low, in a true metal by some tenths of an eV.", "The lowest plasmon is taken as the first energy at which ε₁ rises through zero with an ε₂ under 2, or under 5 if that zero is sharp."], "values": {"unscreened_plasma_energy_of_free_electrons_eV": 5.56, "polarisation_of_plasmon_and_onset": "none, as they are those of the mean ε", "lowest_plasmon_eV": null, "interband_onset_eV": null, "reflectance_percent": {"450 nm": 53, "550 nm": 61, "633 nm": 65, "650 nm": 65}, "permittivity_at_633_nm": {"ε1": -9.8, "ε2": 18}, "interband_ε2": {"0.5 eV": 25, "0.75 eV": 21, "1 eV": 30, "1.25 eV": 31, "1.5 eV": 29, "2 eV": 17, "3 eV": 9.6, "5 eV": 4.6}, "plasmonic_quality_−ε1/ε2_at_633_nm": 0.53, "colour_CIELAB": {"L*": 82, "a*": 1, "b*": 7, "C*": 7}, "sunlight_absorbed_by_an_opaque_piece_percent": 36, "daylight_through_a_10_nm_film_percent": 28, "width_of_hyperbolic_range_eV": 0.0, "absorption_of_a_small_sphere_in_water_um2_per_um3": {"400 to 700 nm": 21, "700 to 1350 nm": 4.7}, "mean_interband_ε2_from_800_to_2500_nm": 27}, "structure": {"cell": {"a": 4.468, "b": 13.413, "c": 6.385}, "sites": [["Pd", "4k", 0, 0, 0.2659], ["Pd", "8n", 0, 0.3395, 0.256], ["Au", "2b", 0.5, 0, 0], ["Au", "4i", 0, 0.1669, 0], ["Au", "4j", 0, 0.1707, 0.5], ["Zn", "2c", 0.5, 0, 0.5]], "relaxed_in": "r²SCAN", "starting_structure": "a calculated one from the Alexandria database"}, "ground_state": {"method": "r²SCAN", "program": "dft", "energy_above_hull_meV_per_atom": 18, "magnetic_order": "none"}, "notes_on_the_results": {"notes": ["The free electrons' plasma energy is 5.56 eV (5.6 along a, 5.5 along b and 5.5 along c). The mean ε₁ first rises through zero at 5.15 eV, but with an ε₂ of 4.5 that is too damped to count as a plasmon. With such a loss a zero counts only if its width is under a fifth of its energy, and this one's width is more than that energy. The mean ε has no plasmon up to 24 eV.", "Up to 8 eV, the mean ε₂ of the transitions between bands has a local peak of 31 at 1.2 eV. It is already over 1 at 0.3 eV, the lowest energy that is looked at, so no onset is given.", "The absorption of a small sphere of it in water has no strong, clear peak between 0.5 and 5 eV, but rises to 78 μm² per μm³ by 5 eV. The sphere's plasmon needs ε₁ near −3.5 and a small ε₂.", "From 5.11 eV to 5.19 eV, ε₁ is negative for one polarisation and positive for another. But to count as hyperbolic it has to be larger in size than ε₂ in both, and no such range is 0.05 eV wide. Within that stretch it comes nearest at 5.16 eV, where ε is 0.04 + 4.4i along a, −0.05 + 4.5i along b and 0.06 + 4.7i along c."]}, "run_times": {"this_property": ["r²SCAN single point with independent-particle optics (12 atoms, 320 k-points, 80-point k-mesh for the optics, 198 bands, k·p interpolation between the k-points): 2.9 min on 4 vCPUs (AMD EPYC)."]}}